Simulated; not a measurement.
{"formula": "MgICl", "space_group": "C2/m", "property": "effective masses", "method": {"name": "r²SCAN+rVV10 without spin–orbit coupling or phonons, as the bare bands' conductivity masses, averaged over each edge's carriers at 300 K", "program": "The DFT code and BoltzTraP2 26.3.1", "known_error": "In our tests against HSE06 with spin–orbit coupling, r²SCAN's mean masses were 8% off for the electrons of 12 semiconductors and 13% off for the holes of nine, which were mostly too light."}, "notes": ["The layers lie in the bc plane.", "A carrier's mass is the harmonic mean over directions.", "The distance to the next band is the least at one k-point, among the states within 0.1 eV of the edge.", "Spin–orbit coupling on its heavy atoms can change the masses markedly.", "Coordinates of k are in the reciprocal axes of the conventional cell.", "The remaining notes are on the crystal's structure and ground state.", "The gap of a halide in r²SCAN+rVV10 is typically 25 to 35% too narrow, by our tests.", "With spin–orbit coupling a gap in r²SCAN+rVV10 is usually too narrow, so it needn't be nearer the real one than the gap without."], "caution": "Some of these results are doubtful; see the notes after them.", "structure": {"cell": {"a": 13.783, "b": 3.945, "c": 6.65, "beta": 109.84}, "sites": [["Mg", "4i", 0.2505, 0, 0.2364], ["I", "4i", 0.3852, 0, 0.6761], ["Cl", "4i", 0.1518, 0, 0.8451]], "relaxed_in": "r²SCAN+rVV10", "starting_structure": "a calculated one from the Alexandria database"}, "values": {"electron_mass_mₑ": 0.54, "electron_masses_by_direction_mₑ": {"along b": 0.37, "normal to the ab plane": 0.52, "along a": 1.0}, "electron_mass_within_layers_mₑ": 0.44, "electron_density_of_states_mass_mₑ": 0.83, "effective_density_of_conduction_states_at_300_K_per_cm3": 1.9e+19, "conduction_bottom_at": "Γ", "distance_to_the_next_conduction_band_eV": 0.26, "hole_mass_mₑ": 0.85, "hole_masses_by_direction_mₑ": {"along b": 0.29, "at 15° from [101]": 15, "at 24° from c": 27}, "hole_mass_within_layers_mₑ": 0.58, "hole_density_of_states_mass_mₑ": 3.1, "effective_density_of_valence_states_at_300_K_per_cm3": 1.4e+20, "valence_top_at": "zone-boundary point k = (1, 0, 0)", "distance_to_the_next_valence_band_eV": 0.33}, "ground_state": {"method": "r²SCAN+rVV10", "program": "dft", "energy_above_hull_meV_per_atom": 21, "magnetic_order": "none"}, "notes_on_the_results": {"notes": ["With spin–orbit coupling the conduction bottom is at a point near k = (0.85, 0, 0.03), so the electrons' masses may differ from these.", "With spin–orbit coupling the valence top is at Γ, so the holes' masses may differ from these."]}, "run_times": {"this_property": ["r²SCAN+rVV10 single point with band energies (6 atoms, 60 k-points, bands at 104 k-points): 20 s on 4 vCPUs (Intel Xeon).", "r²SCAN+rVV10 single point with band energies, 4 runs (6 atoms, 60 k-points): from 5 s (bands at 255 k-points) to 8 s (bands at 320 k-points) on 16 vCPUs (Intel Xeon), summing to 26 s.", "BoltzTraP2, band interpolation and Boltzmann transport (6 atoms, 4 bands, 610 irreducible k-points): 5 s on 4 vCPUs (AMD EPYC).", "Together these used 8.6 vCPU-minutes."]}}